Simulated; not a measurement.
{"formula": "BiIrS", "space_group": "P2_13", "property": "quasiparticle band gap", "method": {"name": "G₀W₀ from r²SCAN with the DFT code's correction for the incomplete basis, without phonons or spin–orbit coupling, but for the values that name the coupling", "program": "The DFT code, with the basis correction from", "known_error": "In our tests on 13 compounds of Ru, Pd, Os, Ir or Pt, G₀W₀ from r²SCAN with the basis correction and the self-energy's diagonal alone missed 8 measured band gaps by 0.1 eV on average (by 13% in the median) and by 0.3 at worst, and was too wide in 5 and too narrow in 3. It lay from 0.12 eV below to 0.54 eV above the 5 measured optical gaps, which excitons can lower, and differed from them by 10% in the median. Spin–orbit coupling was included in those tests. In our tests on nine simple compounds of Tl, Pb or Bi, with an extrapolated basis, G₀W₀ from r²SCAN was 0.3 eV too wide on average with spin–orbit coupling."}, "notes": ["For the gap with spin–orbit coupling, each band edge is moved as the coupling moves it in r²SCAN.", "Coordinates of k are in the reciprocal axes of the conventional cell."], "values": {"band_gap_eV": 1.18, "gap_type": "indirect", "valence_top_at": "near k = (0.37, 0, 0.34)", "conduction_bottom_at": "near k = (0.45, 0.45, 0.45)", "least_direct_gap_eV": 1.54, "least_direct_gap_at": "near k = (0.32, 0.02, 0.26)", "numerical_error_eV": 0.25, "quasiparticle_weight_at_valence_top": 0.77, "quasiparticle_weight_at_conduction_bottom": 0.77, "gap_between_the_same_states_in_r²SCAN_eV": 0.96, "gap_between_the_same_states_with_bare_exchange_eV": 5.9, "band_gap_with_spin_orbit_eV": 1.0, "least_direct_gap_with_spin_orbit_eV": 1.35}, "structure": {"cell": {"a": 6.185}, "sites": [["Bi", "4a", 0.3711, 0.3711, 0.3711], ["Ir", "4a", 0.0217, 0.0217, 0.0217], ["S", "4a", 0.6175, 0.6175, 0.6175]], "relaxed_in": "r²SCAN", "starting_structure": "a calculated one from the Materials Project"}, "ground_state": {"method": "r²SCAN", "program": "dft", "energy_above_hull_meV_per_atom": 0, "band_gap_eV": 0.96, "band_gap_with_spin_orbit_eV": 0.78, "magnetic_order": "none"}, "notes_on_the_results": {"notes": ["On 64 k-points, with the screening and the empty bands cut off at 100 eV, G₀W₀'s gap is an unconverged 1.42 eV between the final edge states. Extrapolating the mesh, from 32 and 64 points, changes that by 0.00 eV. The DFT code's own correction for the incomplete basis, taken from two further runs on that finer mesh, one without it and one with it and with the program's own choice of bands and screening cutoff, changes it by −0.24 eV. An edge lies between the mesh's points, where the correction is interpolated. The numerical error is about ±0.25 eV, mostly from the basis. The basis's share of that error isn't measured for this crystal, but is taken as 40% of the correction, and at least 0.25 eV.", "The compact d levels of Ir converge very slowly with the basis in GW, so where they form a band edge, the gap rests on the DFT code's correction for that basis, and may be off by a few tenths of an eV. Its accuracy isn't established for Ir, where the error may be larger.", "As is usual, this G₀W₀ takes only the self-energy's diagonal, and linearises the quasiparticle equation. The weights Z are from the runs without the basis correction.", "The DFT code gives the quasiparticle levels and their correction for the basis, and our own scripts extrapolate them in k-points and interpolate them onto a denser mesh of k-points."]}, "run_times": {"this_property": ["G₀W₀@r²SCAN quasiparticle energies with their ground state (12 atoms, 32 k-points, 613 bands, 100 eV screening cutoff): 55 s on 4 vCPUs (AMD EPYC).", "G₀W₀@r²SCAN quasiparticle energies with their ground state (12 atoms, 4×4×4 k-mesh, 613 bands, 100 eV screening cutoff): 38 s on 16 vCPUs (AMD EPYC).", "r²SCAN single point with band energies, 2 runs (12 atoms, 54 k-points): 8 s (bands at 4 k-points) and 9 s (bands at 7 k-points) on 4 vCPUs (AMD EPYC).", "G₀W₀@r²SCAN quasiparticle energies without the basis correction, with their ground state (12 atoms, 4×4×4 k-mesh, 613 bands, 100 eV screening cutoff): 6.9 min on 4 vCPUs (Intel Xeon).", "G₀W₀@r²SCAN quasiparticle energies with the basis correction, with their ground state (12 atoms, 4×4×4 k-mesh, 396 bands, 100 eV screening cutoff): 5.9 min on 4 vCPUs (Intel Xeon).", "r²SCAN+SOC single point with band energies (12 atoms, 54 k-points, with a search for the band edges over many further k-points): 33 s on 16 vCPUs (AMD EPYC).", "Together these used 75 vCPU-minutes."]}}